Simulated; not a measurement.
{"formula": "Se2O5", "space_group": "P2_1/c", "property": "point defect", "of": {"defect": "O vacancy", "site": ["O", "4e", 0.2082, 0.6098, 0.8777]}, "method": {"name": "r²SCAN+rVV10 supercell at one k-point, searched from several starting structures in PBEsol, corrected for its size, and set against HSE06's band edges", "program": "VASP 6.6.1, with our DFT code for the band edges and the permittivity, and pydefect 0.10.1 for the correction", "known_error": "Seven anion vacancies' levels were 0.6 eV from measured ones on average; formation energies were 0.5 eV off for Schottky and Frenkel pairs, nearly all in halides, and a like calculation of neutral oxygen vacancies was 0.8 eV off."}, "notes": ["The remaining notes are on the crystal's structure and ground state.", "The gap in r²SCAN+rVV10 is typically 20 to 30% too narrow, by our tests."], "caution": "Some of these results are doubtful; see the notes after them.", "values": {"host_band_gap_eV": 4.68, "stable_charges": [2, 0, -2], "transition_levels": [{"charges": "+2/0", "above_valence_band_eV": 0.9, "below_conduction_band_eV": 3.78}, {"charges": "0/-2", "above_valence_band_eV": 2.8, "below_conduction_band_eV": 1.88}], "formation_energy_with_fermi_level_at_valence_band_top_eV": {"+2": -1.69, "+1": -0.55, "0": 0.1, "-1": 3.55, "-2": 5.7}, "formation_energy_with_fermi_level_in_mid_gap_eV": 0.1, "growth_for_these_energies": {"chemical_potentials_from_elements_at_0_K_eV": {"O": 0.0}, "in_equilibrium_with": ["the phases into which the crystal would decompose, in its place"]}, "capture_of_a_carrier": {"charge_before": 2, "captures": "electron", "zero_phonon_line_eV": 3.53, "relaxation_energy_eV": null, "mean_phonon_energy_meV": null, "huang_rhys_factor": null, "classical_barrier_to_nonradiative_capture_eV": null, "emission_peak_if_radiative_eV": null, "emission_width_at_300_K_eV": null}}, "structure": {"cell": {"a": 4.494, "b": 6.956, "c": 13.59, "beta": 92.37}, "sites": [["Se", "4e", 0.0015, 0.2033, 0.1291], ["Se", "4e", 0.1483, 0.2483, 0.8618], ["O", "4e", 0.2082, 0.6098, 0.8777], ["O", "4e", 0.2073, 0.154, 0.0384], ["O", "4e", 0.2062, 0.7567, 0.6408], ["O", "4e", 0.2332, 0.5167, 0.3446], ["O", "4e", 0.2476, 0.2103, 0.2294]], "relaxed_in": "r²SCAN+rVV10", "starting_structure": "a measured one from the Crystallography Open Database"}, "ground_state": {"method": "r²SCAN+rVV10", "program": "our DFT code", "energy_above_hull_meV_per_atom": 80, "magnetic_order": "none"}, "notes_on_the_results": {"notes": ["From another starting structure this defect rearranged the whole cell, so a lower form exists, its energies are upper limits, and its levels may be wrong.", "Charges from +2 to −2 were calculated, in a supercell of 112 atoms whose images lie 11.4 Å apart. There, at one mean-value k-point, away from Γ, VASP relaxed about 17 defect structures with PBEsol, and then, with r²SCAN+rVV10, the best at each charge that the defect held. A relaxation stops, often at its first step in the second functional, once it is predicted to gain under 4 meV more in the first or 8 meV in the second, and that gain is counted. One that runs out of steps may have up to 50 meV left. The size correction (after Kumagai and Oba) uses a static permittivity of 3.0 to 14.2 by axis. Of three sites it is on the one that is lowest at a charge of 0, by 0.06 and 0.13 eV in PBEsol. Its other charges were started only there, and on another site its levels may differ. Of the five sites that O has, only three were calculated.", "Aligned by the mean electrostatic potential, HSE06's valence-band top lies 0.59 eV below r²SCAN+rVV10's, and its conduction-band bottom 0.46 eV above r²SCAN+rVV10's, whose gap is 3.63 eV with the supercell's settings. Unless it is said below, a deep level stays put while those edges move, so its depth changes by that edge's shift.", "The level (+2/0) takes more than one electron at once (negative U), and there the charge +1 lies 0.25 eV higher. The level (0/−2) takes more than one electron at once (negative U), and there the charge −1 lies 0.64 eV higher.", "At a charge of 0, its nearest Se (at first 1.61 Å away) moves about 0.2 Å inwards. At a charge of +2, one Se atom nearby moves 1.0 Å away from the site, and then has 4 O at 1.60 to 1.80 Å. At a charge of −2, one O atom nearby moves 1.3 Å, and then has 1 Se at 1.71 Å, while 2 other O atoms move 0.9 to 1.1 Å.", "By these energies the crystal can't form from O₂ at 1000 K and 1 bar (−1.10 eV for O), so, of the growths that its competing phases allow, the one that needs the least of that gas is taken, whether or not it is the best. These energies put the crystal 71 meV per atom above its competing phases of other formulas, so it is taken as level with them, which narrows the chemical potentials' range or fixes them.", "At a charge of +2 the defect can capture an electron from the conduction-band bottom, which frees 3.53 eV. The energy that the atoms then give to phonons is uncertain, since before they move the captured carrier may lie partly in a band, so it isn't given, and nor is what follows from it. Any error in HSE06's gap passes into these energies. This capture is at the level (+2/+1), 1.14 eV above the valence-band top and 3.53 eV below the conduction-band bottom. That isn't among the levels above, since the state at a charge of +1 misses being stable by 0.25 eV where it comes nearest. In that state, with one unpaired electron and 83% of the atoms' spin on three O and one Se, one Se atom nearby moves 1.2 Å away from the site, and then has 3 O at 1.61 to 1.82 Å. The electron is taken from its band's edge, though by this method it first traps itself in this crystal, by perhaps 1.27 eV, which would lower the zero-phonon line by as much.", "Where this defect's charge is −2, an atom has left its site, or a carrier lies some way off, so the defect has no clear centre. The size correction's point charge is then put at whichever of several places, among the defect's parts, makes the correction largest. One point charge describes so extended a defect only roughly, so that energy and its levels are less sure.", "With the Fermi level less than 0.85 eV above the valence-band top, or less than 1.83 eV below the conduction-band bottom, its energy is below zero, so it would form until it had pushed the Fermi level back. No growth is in equilibrium with so unstable a crystal. Its own atoms' chemical potentials are on average 0.07 eV higher than those that are used, and one element's may be many times that, which would shift the formation energies, but not the levels.", "Only the nearest neighbours are listed, so longer bonds may be left out. HSE06 often makes so wide a gap too narrow, by a few tenths of an eV or, in the widest, by over 2 eV, so levels may lie further from one edge or both than is given, and one just inside the true gap may be missed. The edges' error also passes into the formation energies of charged states, and of those with a shallow or localised carrier.", "At +2 the search also started with the cation that has lost its O bonded to another anion nearby. The sites were compared without such starts, which only the reported one had. Where that left a charge with several likely forms, r²SCAN+rVV10 relaxed each, and chose among them. A lower form that none of the starts leads to isn't ruled out.", "The remark that a lower form exists rests on a run at a charge of −4, beyond the charges that were calculated here. So a further charge may be stable, but that doesn't show a lower form at any of these.", "The remaining notes are on the crystal's structure and ground state.", "Learned potentials relaxed some other structures of this formula and put them higher, and DFT didn't calculate them, so one may still be lower."]}, "run_times": {"this_property": ["Our DFT code, r²SCAN single point, 2 runs (28 atoms): 18 s (24 k-points) and 27 s (96 k-points) on 4 vCPUs (Intel Xeon 6975P-C).", "Our DFT code, r²SCAN single point with band energies (28 atoms, 24 k-points, bands at 59 k-points): 3 s on one H100 GPU.", "Our DFT code, r²SCAN single point with band energies, 4 runs (28 atoms): from 24 s (24 k-points, bands at 23 k-points) to 48 s (70 k-points, bands at 4 k-points) on 4 vCPUs (Intel Xeon), summing to 2.4 min.", "Our DFT code, HSE06 single point with band energies (28 atoms, 18 k-points, bands at 4 k-points): 2.5 min on 16 vCPUs (AMD EPYC).", "Our DFT code, r²SCAN DFPT Γ-point phonons, permittivity and Born charges with their ground state (28 atoms, 24 k-points, further k-points of its own for the field's response): 80 s on 16 vCPUs (AMD EPYC).", "pydefect, finite-size charge corrections, 19 runs: 2 to 5 s each on 4 vCPUs, summing to 58 s.", "Its runs, timed or not, include those on the perfect crystal, and any on an element, but not those behind its hull of competing phases."]}}